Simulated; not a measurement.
{"formula": "CsTl2Bi2Cl9", "space_group": "P-3m1", "property": "refractive index and optical absorption", "method": {"name": "r²SCAN+rVV10 by independent particles, moved to HSE06's gap, without excitons, local fields, phonons or spin–orbit coupling", "program": "dft", "known_error": "In our tests on 54 crystals with direct gaps over 1.2 eV, it missed the refractive index measured below the gap by 3% on average, while Abbe numbers were about a quarter too high, and absorption near the edge was often only half the measured."}, "notes": ["If p, d or f levels of Tl and Bi form a band edge, spin–orbit coupling mixes them, which can shrink the spread between polarisations.", "The onsets share the error of HSE06's gap. In our tests on ten halides of Tl or Pb, HSE06 without spin–orbit coupling missed the measured gap by 0.3 eV on average, either way.", "In our tests on five halides of Tl or Pb, HSE06's gap with the coupling was 0.4 to 1.0 eV narrower than the measured one.", "The remaining notes are on the crystal's structure and ground state.", "Without spin–orbit coupling, the gap in r²SCAN+rVV10 of a compound of Pb, Bi or Po can be far wider than the real one, as it is in PbTe and Bi₂Te₃.", "With spin–orbit coupling a gap in r²SCAN+rVV10 is usually too narrow, so it needn't be nearer the real one than the gap without."], "caution": "Some of these results are doubtful; see the notes after them.", "structure": {"cell": {"a": 7.408, "c": 9.318}, "sites": [["Cs", "1a", 0, 0, 0], ["Tl", "2d", "1/3", "2/3", 0.3797], ["Bi", "2d", "1/3", "2/3", 0.8083], ["Cl", "3e", 0.5, 0, 0], ["Cl", "6i", 0.1664, 0.8336, 0.6514]], "relaxed_in": "r²SCAN+rVV10", "starting_structure": "a calculated one, made by putting other elements into a structure from the Materials Project or the Crystallography Open Database and relaxing it with the learned potential PET-OMat"}, "values": {"refractive_index_at_long_wavelengths": 2.03, "electronic_permittivity": 4.11, "refractive_index_at_589_nm": 2.11, "refractive_index_at_589_nm_by_polarisation": {"across c": 2.1, "along c": 2.14}, "birefringence_at_long_wavelengths": 0.035, "birefringence_at_589_nm": 0.038, "abbe_number": 16, "onset_of_direct_absorption_at_1_per_μm_eV": 3.83, "onset_above_band_gap_eV": 0.14, "onset_of_direct_absorption_at_10_per_μm_eV": 4.03, "direct_absorption_at_589_nm_per_μm": 0, "efficiency_of_an_ideal_solar_cell_0.5_μm_thick_by_direct_absorption_percent": 0.2}, "ground_state": {"method": "r²SCAN+rVV10", "program": "dft", "energy_above_hull_meV_per_atom": 44, "magnetic_order": "none"}, "notes_on_the_results": {"notes": ["Every transition is moved up by 0.45 eV, which makes the least direct gap 3.78 eV, as in HSE06. The band gap in HSE06 is 3.69 eV, and without phonons nothing is absorbed between the two.", "The transition across r²SCAN+rVV10's least direct gap, at Γ, is allowed: its Kane energy 2|p|²/m is 2.64 eV, as a mean over polarisations (0.00 across c and 7.9 along c).", "Some polarisation reaches 1 per μm at 3.79 eV, and at 3.96 eV all of them do, a spread of 0.17 eV. By axis, it is first reached at 3.96 eV across c and 3.79 eV along c.", "Up to 11 eV, the mean ε₂, smoothed by 0.1 eV, has peaks of 4.3 at 4.8 eV, 7.9 at 6.3 eV and 2.7 at 9.4 eV.", "Spin–orbit coupling, which is left out, narrows the least direct gap by 1.06 eV, and may move the onsets by as much. The Abbe number would be lower, with the edge so near to blue light. A solar cell's efficiency could be far from this one.", "The remaining notes are on the crystal's structure and ground state.", "The crystal's relaxation began in space group P321 with 14 atoms in the primitive cell, and ended within 0.03 Å of the higher symmetry of space group P-3m1."]}, "run_times": {"this_property": ["HSE06 single point with band energies (14 atoms, 18 k-points, bands at 3 k-points): 36 s on 16 vCPUs (Intel Xeon).", "r²SCAN+rVV10 single point with independent-particle optics (14 atoms, 36 k-points, 141 bands, k·p interpolation between the k-points): 53 s on 4 vCPUs (Intel Xeon).", "r²SCAN+rVV10 single point with independent-particle optics (14 atoms, 36 k-points, 1 k-point for the optics, 32 empty bands): 36 s on 4 vCPUs (Intel Xeon).", "Together these used 16 vCPU-minutes."]}}